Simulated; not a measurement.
{"material": "amorphous Y₂₉Hf₂₈Al₂₅La₁₈ oxide", "family": "amorphous high-κ oxides", "design": {"base": "Hf", "second": "La", "second_percent": 18, "third": "Al", "third_percent": 25, "fourth": "Y", "fourth_percent": 29, "nitrogen": 0}, "nominal_atomic_percent": {"Al": 9.47, "Hf": 10.61, "La": 6.82, "O": 62.12, "Y": 10.98}, "method": "One cell of this glass, which learned potentials quenched from the melt and DFT then relaxed. One cell's values scatter about the glass's. Springs kept the hot anions from pairing. So fast a quench leaves more disorder than a real glass has, and the composition may really crystallise or unmix. VASP then calculated the cells in r²SCAN+rVV10 at one k-point, without spin. A cell counts as relaxed if no force is over 0.15 eV/Å. A learned potential proposes how the ions follow a strain or a field, and directions in which it slides are pinned. That can leave one cell's modulus a fifth too high. The moduli are Voigt's averages, an upper bound. Neighbours are counted within 1.32 times the cation's usual distance to its three nearest anions, and their means are over the cations. The mean bond length averages each kind of bond's median. The formation energy is from the elements' crystals and molecules, whose runs had their own cutoff and k-meshes, with no correction. The electrons' responses are plain r²SCAN's. The spectrum is of independent electrons on a finer mesh, with the empty bands raised by HSE06's shift. Tauc's line is fitted where α is 30,000 to 200,000 per cm, and no gap is given where it ends well below the cells' lowest transitions. The index is at 633 nm, from ε∞ in a finite field, with that spectrum's dispersion.", "check_against_measurements": {"summary": "Against measurements on dense films and bulk glasses of oxides and oxynitrides, this method's mean error, and its root-mean-square error in a change, were: density 1% low and 5% (45 cases); Young's modulus 18% low and 21% (29 cases); index 1% high and 3% (34 cases); dielectric constant κ 3% low and 37% (76 cases); Tauc gap 13% low and 23% (31 cases, and 1 with no value). Over amorphous materials of all sorts, they were 1% high and 2% for 50 bond lengths, and 1% high and 13% for 53 coordination numbers. No formation energy or thermal conductivity was compared.", "properties": {"density": {"bar": "met", "least_change_taken_as_resolved": "12%"}, "Young's modulus": {"bar": "missed, with an error in a change of 21% (23% among films), against a bar of 11% and 64% for predicting no change", "least_change_taken_as_resolved": "26%"}, "refractive index": {"bar": "missed, with an error in a change of 4.1% among films, against a bar of 3.5% and 19% for predicting no change", "least_change_taken_as_resolved": "7%"}, "dielectric constant κ": {"bar": "missed, with an error in a change of 37% (45% among films), against a bar of 15% and 90% for predicting no change", "least_change_taken_as_resolved": "57%"}, "Tauc gap": {"bar": "missed, with an error in a change of 23%, against a bar of 9% and 39% for predicting no change", "least_change_taken_as_resolved": "26%"}, "mean bond length": {"bar": "missed, with an error in a change of 2.7% among films, against a bar of 2% and 22% for predicting no change", "least_change_taken_as_resolved": "4%"}, "mean coordination number": {"bar": "missed, with an error in a change of 13% (15% among films), against a bar of 10% and 69% for predicting no change", "least_change_taken_as_resolved": "17%"}}}, "atoms_in_the_cell": {"Al": 10, "Hf": 11, "La": 7, "O": 64, "Y": 11}, "density_g_per_cm3": 6.15, "youngs_modulus_gpa": 121.579, "mean_coordination": 5.872, "mean_bond_length_angstrom": 2.185, "formation_energy_ev_per_atom": -3.663, "bulk_modulus_gpa": 109.343, "shear_modulus_gpa": 46.239, "failures": [], "structure_from_the_learned_potential": {"cubic_cell_side_angstrom": 11.218, "positions_angstrom": {"Al": [[4.449, 1.625, 10.115], [5.173, 0.602, 5.231], [4.65, 5.725, 4.324], [5.293, 8.715, 1.436], [6.541, 4.069, 5.545], [2.287, 2.131, 4.785], [4.363, 4.615, 9.821], [2.066, 8.959, 1.839], [0.574, 11.089, 6.51], [7.842, 5.789, 3.962]], "Hf": [[9.542, 7.742, 9.972], [3.168, 6.231, 1.503], [10.357, 5.87, 1.294], [6.929, 1.722, 8.443], [9.145, 2.958, 3.576], [9.656, 11.113, 9.129], [11.046, 2.792, 6.162], [1.44, 8.672, 10.233], [7.008, 10.605, 11.014], [7.136, 0.096, 2.799], [8.667, 10.878, 5.748]], "La": [[0.697, 5.03, 9.403], [11.032, 0.179, 1.914], [3.534, 6.641, 7.347], [5.786, 3.244, 2.244], [6.573, 8.39, 8.506], [8.516, 4.903, 7.931], [1.028, 5.642, 4.111]], "O": [[2.421, 10.226, 9.555], [0.041, 0.774, 7.949], [6.967, 4.132, 0.541], [1.717, 7.36, 8.655], [9.978, 4.596, 10.981], [4.529, 8.66, 7.749], [10.431, 9.987, 6.271], [5.541, 0.883, 7.047], [8.38, 9.502, 9.65], [5.073, 6.946, 1.518], [4.81, 4.66, 5.758], [4.401, 10.185, 5.3], [1.596, 7.183, 5.792], [6.582, 3.288, 7.111], [7.883, 6.71, 9.432], [7.631, 9.21, 6.541], [1.105, 5.218, 1.652], [1.859, 9.921, 6.641], [6.128, 8.748, 11.054], [2.269, 7.555, 2.936], [8.173, 3.147, 9.205], [8.424, 0.591, 7.596], [0.689, 9.446, 0.797], [3.406, 5.131, 3.252], [10.484, 0.771, 10.677], [9.5, 1.668, 5.243], [2.583, 7.709, 0.32], [1.794, 10.24, 3.142], [10.48, 2.507, 2.111], [10.861, 9.291, 9.203], [10.672, 3.909, 7.723], [6.166, 5.319, 3.57], [3.781, 9.523, 1.677], [8.411, 10.411, 1.23], [6.402, 9.284, 2.73], [10.491, 4.047, 4.751], [5.219, 3.06, 9.412], [7.911, 1.883, 2.121], [10.594, 7.111, 2.899], [3.156, 4.622, 8.499], [8.757, 7.209, 0.707], [3.607, 4.724, 0.217], [7.8, 5.307, 5.683], [4.023, 2.03, 0.534], [3.248, 1.466, 8.773], [5.593, 0.338, 9.626], [9.022, 10.502, 3.723], [2.528, 2.224, 3.099], [11.176, 6.998, 10.89], [5.272, 1.101, 3.454], [7.859, 7.503, 4.028], [8.881, 4.911, 2.768], [5.298, 6.061, 9.477], [1.288, 3.125, 10.35], [6.836, 11.099, 4.86], [0.934, 1.125, 5.362], [1.733, 3.556, 5.721], [4.473, 7.336, 5.011], [7.167, 3.044, 4.276], [1.668, 0.925, 0.868], [3.684, 1.584, 5.63], [10.173, 6.768, 8.28], [5.858, 0.153, 1.176], [8.04, 0.873, 10.115]], "Y": [[6.213, 8.782, 4.899], [0.226, 8.167, 7.186], [8.827, 2.781, 0.08], [1.348, 1.029, 9.896], [3.75, 10.697, 7.718], [1.973, 3.137, 1.157], [3.582, 0.44, 2.074], [4.145, 2.984, 7.252], [8.944, 8.559, 2.568], [6.7, 6.213, 0.058], [2.695, 8.945, 4.715]]}}, "structure_relaxed_by_dft": {"cubic_cell_side_angstrom": 11.203, "positions_angstrom": {"Al": [[4.446, 1.604, 10.1], [5.173, 0.613, 5.213], [4.647, 5.71, 4.298], [5.285, 8.71, 1.46], [6.538, 4.067, 5.544], [2.289, 2.134, 4.773], [4.368, 4.606, 9.805], [2.033, 8.931, 1.841], [0.575, 11.076, 6.489], [7.844, 5.791, 3.962]], "Hf": [[9.531, 7.745, 9.964], [3.156, 6.219, 1.506], [10.343, 5.877, 1.285], [6.914, 1.724, 8.431], [9.131, 2.963, 3.57], [9.644, 11.109, 9.108], [11.041, 2.795, 6.146], [1.439, 8.659, 10.219], [7.006, 10.596, 11.005], [7.124, 0.096, 2.8], [8.652, 10.872, 5.745]], "La": [[0.704, 5.024, 9.399], [10.996, 0.18, 1.917], [3.522, 6.621, 7.314], [5.748, 3.241, 2.241], [6.533, 8.376, 8.536], [8.513, 4.918, 7.931], [1.021, 5.634, 4.097]], "O": [[2.453, 10.201, 9.549], [0.046, 0.775, 7.929], [6.937, 4.125, 0.543], [1.721, 7.349, 8.641], [9.963, 4.598, 10.966], [4.55, 8.643, 7.619], [10.417, 9.975, 6.256], [5.541, 0.886, 7.025], [8.369, 9.501, 9.647], [5.062, 6.94, 1.538], [4.807, 4.658, 5.743], [4.387, 10.194, 5.238], [1.584, 7.156, 5.782], [6.573, 3.286, 7.1], [7.873, 6.706, 9.444], [7.615, 9.205, 6.56], [1.11, 5.217, 1.626], [1.857, 9.904, 6.639], [6.112, 8.733, 11.057], [2.247, 7.522, 2.933], [8.149, 3.154, 9.197], [8.418, 0.606, 7.58], [0.663, 9.426, 0.788], [3.411, 5.094, 3.231], [10.469, 0.764, 10.663], [9.5, 1.661, 5.229], [2.582, 7.72, 0.339], [1.728, 10.204, 3.142], [10.484, 2.51, 2.109], [10.852, 9.29, 9.193], [10.664, 3.902, 7.716], [6.173, 5.312, 3.562], [3.763, 9.489, 1.753], [8.407, 10.407, 1.234], [6.416, 9.258, 2.741], [10.465, 4.059, 4.745], [5.212, 3.042, 9.392], [7.903, 1.877, 2.117], [10.584, 7.091, 2.901], [3.159, 4.614, 8.485], [8.754, 7.215, 0.71], [3.609, 4.724, 0.208], [7.79, 5.312, 5.685], [4.031, 2.021, 0.536], [3.246, 1.458, 8.754], [5.589, 0.312, 9.604], [9.01, 10.494, 3.72], [2.543, 2.219, 3.09], [11.177, 6.993, 10.873], [5.283, 1.118, 3.445], [7.865, 7.503, 4.055], [8.873, 4.915, 2.759], [5.296, 6.061, 9.456], [1.302, 3.107, 10.329], [6.832, 11.091, 4.861], [0.938, 1.128, 5.347], [1.734, 3.558, 5.701], [4.454, 7.317, 4.974], [7.176, 3.044, 4.279], [1.679, 0.902, 0.864], [3.682, 1.581, 5.617], [10.163, 6.762, 8.282], [5.823, 0.107, 1.187], [8.023, 0.881, 10.096]], "Y": [[6.189, 8.769, 4.926], [0.217, 8.154, 7.171], [8.806, 2.781, 0.079], [1.352, 1.011, 9.883], [3.75, 10.686, 7.691], [1.95, 3.121, 1.162], [3.572, 0.434, 2.08], [4.144, 2.977, 7.237], [8.924, 8.554, 2.579], [6.686, 6.212, 0.081], [2.688, 8.935, 4.697]]}}, "run_times": ["melt and quench on the learned potential PET-MAD-S 1.6 (with VASP's single points, to correct its pressure), 6 runs (98 to 103 atoms): 4,267 to 8,634 s each on 4 vCPUs (AMD EPYC, Intel Xeon).", "r²SCAN+rVV10 relaxation in VASP, 6 runs (98 to 103 atoms): 429 to 905 s each on 16 vCPUs (AMD EPYC, Intel Xeon).", "r²SCAN response to a field in VASP, 4 runs (100 to 103 atoms): 1,970 to 4,551 s each on 16 vCPUs (AMD EPYC).", "r²SCAN+rVV10 force constants in VASP, 4 runs (100 to 103 atoms): 602 to 864 s each on 16 vCPUs (AMD EPYC, Intel Xeon).", "r²SCAN+rVV10 elastic constants in VASP, 6 runs (98 to 103 atoms): 1,071 to 2,420 s each on 16 vCPUs (AMD EPYC).", "HSE06 levels in VASP, 4 runs (100 to 103 atoms): 289 to 474 s each on 16 vCPUs (AMD EPYC, Intel Xeon).", "r²SCAN optical spectrum in VASP, 4 runs (100 to 103 atoms): 626 to 836 s each on 16 vCPUs (AMD EPYC, Intel Xeon).", "r²SCAN response to a field in VASP (again, by damped steps, as the Born charges had missed their sum rule) (100 atoms): 3,722 s on 16 vCPUs (AMD EPYC)."]}